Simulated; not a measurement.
{"formula": "PtSeS", "space_group": "C2/m", "property": "band gap", "method": {"name": "HSE06, without phonons or spin–orbit coupling, but for the values that name the coupling", "program": "dft", "known_error": "In our tests on nine compounds of Pd, Pt or Ir without moments, none an oxide, fluoride or chloride, HSE06 missed the measured gap by 0.3 eV on average, either way."}, "notes": ["HSE06's band edges were sought on its k-mesh, at points where the ground state's bands lie at or near their edges, and where its own levels pointed to a narrower gap. So a place that symmetry doesn't fix is usually taken from those bands, and is only rough.", "The change that spin–orbit coupling makes to the gap is from HSE06 made self-consistent with it.", "Coordinates of k are in the reciprocal axes of the conventional cell."], "structure": {"cell": {"a": 11.55, "b": 3.601, "c": 6.246, "beta": 99.29}, "sites": [["Pt", "2a", 0, 0, 0], ["Pt", "2d", 0, 0.5, 0.5], ["Se", "4i", 0.1222, 0, 0.3709], ["S", "4i", 0.3965, 0, 0.1375]], "relaxed_in": "r²SCAN+rVV10", "starting_structure": "a calculated one from the Alexandria database"}, "values": {"band_gap_eV": 1.2, "gap_type": "indirect", "valence_top_at": "near k = (0, 0.1, 0)", "conduction_bottom_at": "near k = (0.22, 0.24, 0.26)", "least_direct_gap_eV": 1.62, "least_direct_gap_at": "near k = (0.63, 0.23, −0.24)", "band_gap_with_spin_orbit_eV": 1.21, "least_direct_gap_with_spin_orbit_eV": 1.63}, "ground_state": {"method": "r²SCAN+rVV10", "program": "dft", "energy_above_hull_meV_per_atom": 15, "band_gap_eV": 0.81, "band_gap_with_spin_orbit_eV": 0.81, "magnetic_order": "none"}, "run_times": {"this_property": ["HSE06 single point with band energies, 2 runs (6 atoms): 10 s (36 k-points, bands at 3 k-points) and 25 s (128 k-points, bands at 7 k-points) on 16 vCPUs (AMD EPYC).", "HSE06 single point (6 atoms, 128 k-points): 42 s on 16 vCPUs (AMD EPYC).", "HSE06+SOC single point with band energies (6 atoms, 36 k-points, bands at 3 k-points): 64 s on 16 vCPUs (AMD EPYC).", "Together these used 38 vCPU-minutes."]}}